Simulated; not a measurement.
{"material": "amorphous SiO₂/largely crystalline HfO₂ with an oxide layer of 75% Pb and 25% Sr", "family": "dipole layers between amorphous silica and largely crystalline hafnia", "design": {"dopant": "Pb", "codopant": "Sr", "share": 25}, "added_cations_1e14_per_cm2": {"Pb": 5.44, "Sr": 1.81}, "method": "Learned potentials made this structure. NEP89 quenched the two films, and PET-MAD relaxed them, and then, with every mass set to 25 u, melted the middle of the stack at 5000 K, held it at 3200 K for 4.5 ps, cooled it to 1400 K in 9 ps and then to 100 K, and relaxed it. r²SCAN at 500 eV (PAW, Γ point, dipole correction) then relaxed it for up to 12 steps, towards 0.12 eV/Å. Atoms tagged 0 stayed where the potentials put them, and those tagged 2 moved as one body. The undoped stacks' and crystalline oxides' values were calculated beforehand in the DFT code, with the same PAW files. A threshold shift is the vacuum step of a blank, which is the same stack with a layer of HfO₂, less this stack's.", "check_against_measurements": "This method missed its check: for six elements, differences between mean shifts were 0.32 V off, where 0.25 was allowed and predicting no change gives 0.44. That supports a large change's direction, and not its size. The other quantities are unchecked. No measured shift was compared for Pb. Measured with Sr alone, in other stacks: the most negative of five caps of unknown dose (Kirsch et al., Applied Physics Letters, 2008), whose shifts were 0.25 to 0.6 V in size (Sivasubramani et al., VLSI Symposium 2007).", "limits": "There is no silicon channel, gate metal or fixed charge, and the layer was put at the interface by hand. The potentials have no explicit long-range electrostatics. PET-MAD's energies favour large dipoles more than r²SCAN's do, so it probably exaggerates differences between layers. The slab's free faces can set its gap. The melt's height is fixed by an assumed volume for each oxide, which the added thickness mostly repeats.", "note": "This is one small glass. Its step scatters from glass to glass by 0.6 to 1.2 V, depending on the layer, so only the mean of many is a prediction. A state's shares are as the DFT code divides it among the atoms, and another division would give other shares.", "zero_of_the_shifts": "The blank only adds HfO₂ to HfO₂, which should shift nothing, yet its vacuum step lies 0.26 ± 0.05 V from that of the stack with no layer, for an unknown cause. So the zero of these shifts is unsure by about that much, and those from the blank were mostly more negative than the measured ones.", "threshold_shift_of_all_cells_V": {"mean": -1.01, "standard_error": 0.082, "cells": 128, "mean_from_the_stack_with_no_layer": -0.745}, "r2SCAN": {"vacuum_step_hafnia_less_silica_eV": -1.465, "slab_gap_eV": 3.992, "highest_filled_state_shares": {"O": 0.91, "Si": 0.03, "Hf": 0.0, "Pb": 0.05, "Sr": 0.01}, "lowest_empty_state_shares": {"O": 0.39, "Si": 0.0, "Hf": 0.59, "Pb": 0.02, "Sr": 0.0}, "threshold_shift_V": 0.169, "largest_force_left_eV_per_angstrom": 0.117, "dopants": {"Pb": {"effective_coordination_number": 3.41, "oxygen_bond_angstrom": 2.342, "share_of_its_oxygens_on_Si": 0.76, "share_of_its_oxygens_on_Hf": 0.41}, "Sr": {"effective_coordination_number": 4.53, "oxygen_bond_angstrom": 2.517, "share_of_its_oxygens_on_Si": 1.0, "share_of_its_oxygens_on_Hf": 0.0}}, "Si_O_Si_bridges": 38, "oxygens_on_one_Si": 20, "O_O_bonds": 0}, "structure_from_the_learned_potentials": {"cell_angstrom": [10.5, 10.5, 30.0], "elements": "O O Si O O O O Si O O O Si O O O Si O Si Si O O O O O O O Si O Si Si O O O Si O O Si O Si O Si O O O O Si O O Si O Si O O O O Si O O Si O O Si Si O O Si Si O Si Si O O O O Hf O O O O O O O O O Hf Hf O Hf Hf O O Hf O Hf O O O Hf O Hf Hf O O O O O O Hf Hf O O O Hf Hf O O Hf O Hf O O Hf O O O Hf O O O O Hf Hf O Hf O O O Hf O O O O Hf Hf Pb Pb Pb Sr Pb O O O O O Pb O O O Pb Sr", "tags": "1000100110000110010010110010011010101111100110011111001110000100111100112212111222122212111221121121212122212211121212112222122111122211211121211111111111111111", "positions_angstrom": [[6.388, 9.317, 10.086], [10.329, 9.98, 5.715], [3.38, 1.358, 6.418], [6.757, 5.049, 8.612], [0.637, 9.301, 10.241], [6.169, 8.656, 5.914], [4.841, 9.188, 8.097], [3.249, 1.773, 13.456], [5.352, 4.993, 13.066], [3.032, 5.545, 5.49], [8.821, 7.913, 5.791], [7.364, 7.682, 6.458], [7.902, 3.769, 6.643], [8.226, 7.524, 10.601], [2.594, 2.532, 10.246], [0.332, 0.782, 6.533], [10.494, 8.426, 7.823], [3.945, 2.185, 9.442], [10.331, 9.633, 8.912], [9.469, 2.91, 8.639], [0.179, 2.819, 11.221], [4.723, 3.605, 9.239], [5.198, 5.894, 10.605], [4.882, 0.929, 9.951], [10.488, 4.592, 6.935], [1.016, 7.548, 5.524], [1.451, 3.605, 10.694], [3.54, 8.05, 6.152], [9.413, 3.357, 7.078], [5.204, 6.37, 12.205], [2.496, 4.868, 14.746], [0.295, 0.471, 8.136], [0.776, 7.435, 12.74], [10.304, 8.426, 6.193], [3.88, 7.207, 12.53], [1.853, 0.997, 6.097], [1.406, 10.025, 17.191], [6.454, 7.37, 12.498], [1.677, 4.306, 13.472], [6.696, 2.811, 13.722], [2.993, 3.043, 19.934], [9.912, 2.078, 6.211], [6.963, 6.157, 6.154], [6.473, 3.678, 11.129], [1.155, 4.754, 9.509], [3.625, 4.202, 6.256], [1.872, 6.428, 7.655], [3.952, 1.789, 14.931], [7.696, 8.57, 9.486], [3.811, 9.113, 10.549], [5.834, 4.581, 9.88], [1.862, 2.67, 13.637], [3.558, 1.579, 8.025], [3.666, 2.724, 5.566], [4.371, 2.542, 12.478], [4.906, 9.8, 9.609], [2.781, 0.328, 12.935], [4.324, 0.111, 5.951], [2.386, 6.914, 6.171], [5.187, 4.408, 6.623], [7.48, 7.823, 8.057], [8.054, 7.745, 12.253], [4.714, 9.126, 6.496], [2.556, 3.998, 7.479], [10.282, 9.694, 17.328], [10.334, 6.511, 13.663], [5.716, 3.466, 12.632], [2.098, 4.583, 11.885], [6.7, 4.818, 7.0], [1.29, 4.928, 7.891], [8.795, 6.545, 13.088], [8.733, 9.808, 9.226], [6.44, 5.702, 24.446], [1.19, 8.456, 22.686], [4.783, 0.784, 20.401], [1.182, 5.728, 22.494], [8.002, 9.874, 18.886], [0.739, 5.205, 18.688], [8.621, 1.691, 15.271], [4.694, 8.458, 22.674], [4.693, 0.482, 22.489], [6.441, 0.452, 24.442], [8.89, 1.767, 18.458], [2.938, 5.703, 24.44], [9.943, 9.576, 22.983], [8.188, 1.739, 24.078], [6.499, 2.999, 16.824], [8.189, 6.988, 24.076], [1.187, 0.876, 20.479], [4.78, 10.022, 18.883], [4.291, 2.508, 19.104], [4.69, 1.74, 24.072], [4.689, 3.206, 22.683], [4.72, 5.997, 20.29], [6.411, 4.586, 20.805], [9.94, 8.14, 24.51], [1.78, 0.036, 18.718], [8.29, 0.826, 20.277], [6.438, 8.143, 24.498], [6.291, 3.516, 18.754], [4.69, 6.992, 24.067], [1.072, 7.889, 19.023], [6.438, 2.893, 24.507], [8.02, 7.352, 18.76], [1.186, 3.203, 22.683], [9.937, 5.698, 24.446], [8.196, 8.452, 22.685], [9.639, 8.575, 19.076], [9.935, 4.322, 22.976], [9.937, 2.891, 24.503], [8.179, 4.442, 18.852], [1.561, 2.688, 19.25], [8.099, 5.891, 20.355], [2.937, 4.324, 22.976], [10.019, 9.92, 20.637], [2.943, 8.142, 24.497], [3.038, 8.664, 19.148], [9.943, 0.45, 24.455], [10.069, 3.541, 19.038], [3.034, 4.474, 20.689], [2.938, 2.892, 24.503], [2.943, 9.575, 22.972], [8.196, 0.477, 22.498], [4.691, 5.728, 22.49], [9.738, 7.191, 20.623], [1.188, 1.739, 24.075], [2.944, 0.451, 24.44], [6.553, 1.865, 20.06], [1.285, 0.81, 16.2], [6.42, 9.918, 20.89], [9.798, 1.343, 16.73], [6.44, 4.324, 22.977], [8.187, 3.199, 22.683], [1.187, 6.99, 24.074], [9.922, 4.665, 20.836], [2.959, 9.824, 20.842], [8.187, 5.727, 22.494], [1.011, 6.223, 20.352], [10.461, 3.177, 16.961], [2.921, 7.031, 20.483], [1.186, 0.481, 22.494], [9.991, 1.991, 20.609], [6.447, 9.575, 22.972], [6.386, 8.604, 19.31], [8.793, 2.057, 10.434], [2.583, 2.953, 16.347], [4.584, 9.384, 12.656], [2.09, 7.226, 10.732], [1.68, 6.418, 16.431], [10.445, 6.9, 15.236], [2.984, 1.837, 21.044], [0.152, 4.865, 13.572], [2.488, 8.864, 16.996], [8.535, 9.19, 12.668], [8.117, 3.928, 15.247], [5.005, 4.964, 18.628], [4.716, 7.54, 18.811], [6.412, 7.15, 20.709], [6.21, 1.225, 15.451], [0.354, 9.85, 12.58]]}, "structure_after_r2SCAN": {"cell_angstrom": [10.5, 10.5, 30.0], "elements": "O O Si O O O O Si O O O Si O O O Si O Si Si O O O O O O O Si O Si Si O O O Si O O Si O Si O Si O O O O Si O O Si O Si O O O O Si O O Si O O Si Si O O Si Si O Si Si O O O O Hf O O O O O O O O O Hf Hf O Hf Hf O O Hf O Hf O O O Hf O Hf Hf O O O O O O Hf Hf O O O Hf Hf O O Hf O Hf O O Hf O O O Hf O O O O Hf Hf O Hf O O O Hf O O O O Hf Hf Pb Pb Pb Sr Pb O O O O O Pb O O O Pb Sr", "tags": "1000100110000110010010110010011010101111100110011111001110000100111100112212111222122212111221121121212122212211121212112222122111122211211121211111111111111111", "positions_angstrom": [[6.402, 9.314, 10.084], [10.329, 9.98, 5.715], [3.38, 1.358, 6.418], [6.757, 5.049, 8.612], [0.653, 9.308, 10.227], [6.169, 8.656, 5.914], [4.841, 9.188, 8.097], [3.423, 1.812, 13.355], [5.447, 4.97, 13.028], [3.032, 5.545, 5.49], [8.821, 7.913, 5.791], [7.364, 7.682, 6.458], [7.902, 3.769, 6.643], [8.264, 7.531, 10.577], [2.581, 2.51, 10.221], [0.332, 0.782, 6.533], [10.494, 8.426, 7.823], [3.954, 2.177, 9.442], [10.331, 9.633, 8.912], [9.469, 2.91, 8.639], [0.205, 2.85, 11.251], [4.723, 3.605, 9.239], [5.205, 5.902, 10.596], [4.9, 0.926, 9.936], [10.488, 4.592, 6.935], [1.016, 7.548, 5.524], [1.469, 3.612, 10.664], [3.54, 8.05, 6.152], [9.413, 3.357, 7.078], [5.267, 6.364, 12.198], [2.754, 5.016, 14.548], [0.295, 0.471, 8.136], [0.88, 7.531, 12.692], [10.304, 8.426, 6.193], [3.953, 7.203, 12.545], [1.853, 0.997, 6.097], [1.95, 10.329, 16.786], [6.536, 7.341, 12.492], [1.86, 4.391, 13.367], [6.898, 2.814, 13.523], [3.549, 3.317, 19.556], [9.912, 2.078, 6.211], [6.963, 6.157, 6.154], [6.576, 3.721, 11.041], [1.128, 4.744, 9.491], [3.625, 4.202, 6.256], [1.872, 6.428, 7.655], [4.271, 1.857, 14.749], [7.708, 8.577, 9.477], [3.842, 9.108, 10.562], [5.832, 4.596, 9.855], [2.084, 2.77, 13.563], [3.558, 1.579, 8.025], [3.666, 2.724, 5.566], [4.501, 2.553, 12.304], [4.921, 9.796, 9.609], [2.89, 0.378, 12.878], [4.324, 0.111, 5.951], [2.386, 6.914, 6.171], [5.187, 4.408, 6.623], [7.48, 7.823, 8.057], [8.124, 7.743, 12.227], [4.714, 9.126, 6.496], [2.556, 3.998, 7.479], [10.832, 9.955, 16.923], [10.463, 6.587, 13.609], [5.833, 3.471, 12.524], [2.195, 4.635, 11.765], [6.7, 4.818, 7.0], [1.29, 4.928, 7.891], [8.924, 6.552, 13.027], [8.737, 9.82, 9.219], [7.01, 5.99, 24.017], [1.76, 8.744, 22.256], [5.324, 1.045, 19.98], [1.751, 6.016, 22.065], [8.559, 10.146, 18.457], [1.284, 5.479, 18.243], [9.034, 1.829, 14.926], [5.264, 8.746, 22.244], [5.262, 0.771, 22.06], [7.01, 0.74, 24.012], [9.381, 2.049, 18.068], [3.507, 5.992, 24.011], [10.512, 9.864, 22.554], [8.758, 2.027, 23.649], [6.923, 3.13, 16.504], [8.758, 7.276, 23.646], [1.727, 1.172, 20.066], [5.346, 10.308, 18.44], [4.841, 2.776, 18.726], [5.26, 2.029, 23.643], [5.258, 3.495, 22.254], [5.28, 6.285, 19.858], [6.976, 4.875, 20.394], [10.509, 8.429, 24.081], [2.321, 0.336, 18.311], [8.83, 1.087, 19.862], [7.007, 8.431, 24.068], [6.839, 3.767, 18.392], [5.259, 7.281, 23.638], [1.625, 8.154, 18.583], [7.007, 3.181, 24.078], [8.586, 7.614, 18.338], [1.755, 3.492, 22.253], [10.507, 5.987, 24.017], [8.766, 8.741, 22.256], [10.194, 8.847, 18.654], [10.505, 4.611, 22.546], [10.506, 3.179, 24.074], [8.719, 4.72, 18.438], [2.107, 2.988, 18.884], [8.66, 6.179, 19.925], [3.506, 4.612, 22.546], [10.576, 10.203, 20.21], [3.513, 8.431, 24.068], [3.603, 8.947, 18.695], [10.513, 0.739, 24.026], [10.588, 3.805, 18.615], [3.602, 4.757, 20.283], [3.507, 3.18, 24.074], [3.512, 9.864, 22.543], [8.765, 0.765, 22.068], [5.261, 6.016, 22.061], [10.299, 7.477, 20.204], [1.758, 2.027, 23.646], [3.514, 0.74, 24.01], [7.098, 2.141, 19.704], [1.771, 1.103, 15.809], [6.978, 10.186, 20.457], [10.276, 1.58, 16.345], [7.01, 4.612, 22.548], [8.756, 3.488, 22.254], [1.756, 7.278, 23.645], [10.494, 4.954, 20.403], [3.54, 10.1, 20.403], [8.757, 6.015, 22.065], [1.567, 6.503, 19.918], [10.986, 3.4, 16.582], [3.476, 7.313, 20.03], [1.755, 0.769, 22.065], [10.529, 2.273, 20.194], [7.016, 9.864, 22.543], [6.949, 8.872, 18.874], [8.808, 2.089, 10.446], [3.047, 3.229, 16.146], [4.651, 9.377, 12.674], [2.155, 7.259, 10.68], [2.021, 6.671, 16.131], [10.569, 6.967, 15.179], [3.535, 2.116, 20.661], [0.339, 4.949, 13.521], [3.062, 9.201, 16.58], [8.591, 9.188, 12.661], [8.414, 4.056, 14.878], [5.564, 5.227, 18.227], [5.281, 7.817, 18.377], [6.976, 7.435, 20.282], [6.556, 1.29, 15.234], [0.404, 9.94, 12.521]]}, "run_times": ["melt and quench of 2 cells with the learned potential PET-MAD, 64 runs (160 atoms): 2,044 to 4,398 s each on 4 vCPUs (AMD EPYC, Intel Xeon).", "r²SCAN relaxation, 128 runs (160 atoms): 132 to 1,260 s each on 16 vCPUs (AMD EPYC, Intel Xeon).", "HSE06 single point, 4 runs (160 atoms): 402 to 963 s each on 16 vCPUs (AMD EPYC, Intel Xeon)."]}